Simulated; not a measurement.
{"formula": "Cr(OH)F", "space_group": "P2_12_12_1", "property": "magnetic ground state among collinear orders", "method": {"name": "r²SCAN+U (U = 1 eV on Cr)", "program": "dft", "known_error": "On oxides and halides with a U in our tests, it told rightly whether a magnet has a net moment or is an antiferromagnet in 158 of 184, missed measured ordered moments by 0.3 μB on average, and gave an order to 10 of 11 that really have none. Its competing phases and elements may have used any of our builds. Put on one zero, their energies agreed within 0.13 meV per atom in nine of ten, but about one magnetic run in fifty ended in another state."}, "notes": ["The moments are spins alone, and a site's is that within a sphere whose radius is about 0.4 of its atom's shortest bond.", "In our tests on oxides, the gap in r²SCAN with a U missed measured ones by 0.5 eV on average, and was about as often too wide as too narrow."], "caution": "Some of these results are doubtful; see the notes after them.", "values": {"magnetic_order": "antiferromagnetic", "kind_of_order_is_decided_in_this_method": true, "net_moment_μB_per_formula_unit": 0.0, "site_moments_μB": {"Cr": [3.08, -3.08]}, "list_of_orders": [{"order": "the ground state's order (spins opposed in all of the Cr–Cr pairs at 3.29 Å, none at 3.96 Å, all at 4.01 Å and none at 5.15 Å)", "energy_meV_per_magnetic_atom": -2.0}, {"order": "spins opposed in all of the Cr–Cr pairs at 3.29 Å, half at 3.96 Å, half at 4.01 Å and all at 5.15 Å", "energy_meV_per_magnetic_atom": -1.4}, {"order": "spins opposed in all of the Cr–Cr pairs at 3.29 Å, half at 3.96 Å, half at 4.01 Å and none at 5.15 Å", "energy_meV_per_magnetic_atom": -0.8}, {"order": "parallel spins", "energy_meV_per_magnetic_atom": 0}]}, "structure": {"cell": {"a": 4.7, "b": 5.176, "c": 6.37}, "sites": [["Cr", "4a", 0.2264, 0.0245, 0.1258], ["O", "4a", 0.0007, 0.3704, 0.1212], ["H", "4a", 0.1591, 0.4931, 0.1078], ["F", "4a", 0.0631, 0.3059, 0.6284]], "relaxed_in": "r²SCAN+U (U = 1 eV on Cr)", "starting_structure": "a calculated one from the Open Quantum Materials Database"}, "ground_state": {"method": "r²SCAN+U", "program": "dft", "energy_above_hull_meV_per_atom": 109}, "notes_on_the_results": {"notes": ["By their coarse meshes of k-points, the list's energies can be several meV off.", "Spins are opposed in all of the Cr–Cr pairs at 3.20 Å and in all at 3.68 Å. The spins form (001) layers 1.6 Å apart, two up and two down.", "This is the lowest state found from 13 collinear starts. The list's distances and energies, per Cr, are from rougher runs with fewer k-points, on the structure relaxed from parallel spins. With the two compared states relaxed and with the full k-points, this state lies 7.5 meV per Cr below parallel spins. The list leaves out further states, from +0.1 up.", "The electrons with a U may settle in several states, and this is the lowest that a search found in this cell."]}}